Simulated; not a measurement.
{"formula": "Pr3AlC", "space_group": "Pm-3m", "property": "optical response and colour of a metal", "method": {"name": "r²SCAN", "program": "our DFT code", "known_error": "In our tests on 21 metals, its reflectance near 633 nm missed the measured one by 4 percentage points in the median, but by 19 to 28 in copper, TiN and AuAl₂, and in an earlier test by 38 in VN."}, "notes": ["The spectrum is that of independent particles, without local fields or spin–orbit coupling. The free electrons' damping isn't calculated, but taken as 0.1 eV. The transitions between bands are smeared by 0.1 eV, and their lifetimes, which would smooth peaks and dips, are left out.", "A reflectance is a flat surface's at normal incidence, and the colour is that of its mirror reflection in daylight. They and ε are means over polarisations. The film is free-standing and has that mean ε, and the sunlight is AM1.5G. The sphere is far smaller than the wavelength, and a value for a range is a mean over photon energy. The dip is the lowest clear local minimum from 390 to 750 nm, and its place is only rough.", "The 4f electrons of Pr are held in the core, so every transition from or to them is missing.", "The lowest plasmon is taken as the first energy at which ε₁ rises through zero with an ε₂ under 2, or under 5 if that zero is sharp. The strongest peak of energy loss can lie far higher.", "The remaining notes are on the crystal's structure and ground state.", "Pr is calculated as trivalent, with its 4f electrons held in the core, so their moment and levels are left out. Its PAW file is pslibrary's, regenerated with an added f projector that was set by agreement with VASP."], "structure": {"cell": {"a": 5.154}, "sites": [["Pr", "3c", 0, 0.5, 0.5], ["Al", "1a", 0, 0, 0], ["C", "1b", 0.5, 0.5, 0.5]], "relaxed_in": "r²SCAN", "starting_structure": "a calculated one from the Materials Project"}, "values": {"unscreened_plasma_energy_of_free_electrons_eV": 2.04, "lowest_plasmon_eV": 7.12, "interband_onset_eV": null, "reflectance_percent": {"450 nm": 51, "550 nm": 54, "633 nm": 50, "650 nm": 49}, "permittivity_at_633_nm": {"ε1": 8.9, "ε2": 21}, "dip_in_reflectance": {"wavelength_nm": 740, "reflectance_percent": 44}, "interband_ε2": {"0.5 eV": 30, "0.75 eV": 34, "1 eV": 21, "1.25 eV": 16, "1.5 eV": 16, "2 eV": 21, "3 eV": 11, "5 eV": 4.5}, "colour_CIELAB": {"L*": 78, "a*": -6, "b*": 1, "C*": 6}, "sunlight_absorbed_by_an_opaque_piece_percent": 50, "daylight_through_a_10_nm_film_percent": 20, "absorption_of_a_small_sphere_in_water_um2_per_um3": {"400 to 700 nm": 16, "700 to 1350 nm": 5.9}, "mean_interband_ε2_from_800_to_2500_nm": 23}, "ground_state": {"method": "r²SCAN", "program": "our DFT code", "energy_above_hull_meV_per_atom": 36, "magnetic_order_without_4f_moments": "none"}, "notes_on_the_results": {"notes": ["The mean ε₁ first rises through zero at 0.41 eV, but with an ε₂ of 36 that is too damped to count as a plasmon. The lowest zero that is sharp, or has little loss, is the plasmon at 7.12 eV.", "Up to 8 eV, the mean ε₂ of the transitions between bands has local peaks of 24 at 2.3 eV, 11 at 3.6 eV, 5.1 at 6.0 eV and 4.6 at 7.5 eV. It is already over 1 at 0.3 eV, the lowest energy that is looked at, so no onset is given. A clear window, in which it stays under 1 just above the plasmon, is looked for only where the plasmon lies under 5 eV.", "Between 0.5 and 5 eV, a small sphere of it in water absorbs with its most prominent peak at 3.13 eV, where its cross-section for each volume is 40 μm² per μm³ and ε is −2.0 + 8.1i. By 5 eV that cross-section has risen further, to 118. The sphere's plasmon needs ε₁ near −3.5 and a small ε₂."]}, "run_times": {"this_property": ["Our DFT code, r²SCAN single point with independent-particle optics (5 atoms, 500 k-points, 53 empty bands): 76 s on 4 vCPUs (AMD EPYC)."]}}